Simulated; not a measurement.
{"material": "amorphous Y₀.₆Zn₀.₄O₁.₃ on InAs", "family": "amorphous insulators on silicon, germanium and other cubic channels", "design": {"channel": "InAs", "host": "Y", "guest": "Zn", "share": 0.4, "nitrogen": 0}, "what": "one cell of amorphous Y₀.₆Zn₀.₄O₁.₃", "formula": "Y28Zn19O61", "method": "Quenched from the melt with the learned potential PET-MAD, which also gave the vibrations, and relaxed with its cell in r²SCAN (our DFT code). The gap with vibrations is from one snapshot, so its difference from the gap at rest is noisy. A gap is at Γ. It passes over one filled level for every 20 anions, and up to as many empty ones that are spread over fewer than ten atoms. The optical permittivity is from r²SCAN in VASP.", "check_against_measurements": {"summary": "This method failed its check, against internal photoemission from one group on 12 channels and photoemission from seven groups on silicon. Between channels, a change in the insulator's conduction edge over the channel's valence edge was 0.68 eV off (root mean square), where 0.5 was allowed and predicting no change gives 0.70. A change of insulator was 0.69 eV off for electrons, against 0.64, and 0.87 for holes, against 0.92. Without silica, both were about twice as far off as predicting no change. Against internal photoemission, the conduction edges of insulators other than silica lay 0.5 eV too low on silicon, on average, and 0.5 eV too high on germanium. Barriers for holes were 0.7 eV too high on average, and Al₂O₃'s and HfO₂'s on silicon 0.9 to 2.3 eV too high. Nine of the alloy channels weren't compared, SiGe among them. The channel's gap, which the barrier for electrons subtracts, is unchecked, as are the density, the permittivity and the bonds.", "properties": {}}, "caveats": ["By our own rule, a cell is partly crystallised if its cations' strongest Bragg peak is over half a perfect crystal's. Glassy ones have 0.15 to 0.4 of it, and some lie between.", "The hybrid's gaps of these glasses can miss those of real films by about 2 eV either way. Silica's is 9.9 eV against a measured 8.9 (Afanas'ev and Stesmans, 2000)."], "quench_ps": 14.4, "partly_crystallised": false, "density_g_cm3": 5.075, "optical_permittivity_zz": 3.833, "gap_ev": {"r2scan": 3.042, "hse06": 4.147, "dielectric_dependent_pbe0": 4.98, "dielectric_dependent_pbe0_with_vibrations": 4.693}, "cations": {"Y": {"anions_around": 6.071, "median_bond_angstrom": 2.277}, "Zn": {"anions_around": 3.737, "median_bond_angstrom": 1.961}}, "largest_force_left_ev_angstrom": 0.048, "structure_from_learned_potential": {"lattice_angstrom": [[11.545, 0.0, 0.0], [0.0, 11.545, 0.0], [0.0, 0.0, 11.545]], "sites_fractional": [["Zn", 0.7512, 0.0892, 0.5837], ["Y", 0.7937, 0.5753, 0.841], ["Zn", 0.0408, 0.5205, 0.9546], ["O", 0.9313, 0.7676, 0.1791], ["Y", 0.0761, 0.0388, 0.7497], ["O", 0.1308, 0.2237, 0.6729], ["Y", 0.8904, 0.3168, 0.4198], ["Zn", 0.5969, 0.6438, 0.7006], ["O", 0.3906, 0.1458, 0.8756], ["O", 0.0503, 0.444, 0.8167], ["O", 0.087, 0.0502, 0.1712], ["Y", 0.6201, 0.6907, 0.2259], ["O", 0.4852, 0.8675, 0.7905], ["O", 0.6125, 0.786, 0.5794], ["O", 0.9192, 0.2787, 0.1065], ["O", 0.7355, 0.2681, 0.3094], ["Zn", 0.3471, 0.4328, 0.1534], ["Zn", 0.9721, 0.0695, 0.3039], ["Y", 0.2864, 0.9971, 0.9548], ["Y", 0.8557, 0.5783, 0.5017], ["Y", 0.953, 0.3074, 0.7221], ["Y", 0.5833, 0.4933, 0.0302], ["O", 0.4082, 0.4147, 0.9872], ["O", 0.8534, 0.2199, 0.5779], ["Zn", 0.5602, 0.666, 0.4868], ["O", 0.4494, 0.6152, 0.6214], ["O", 0.7429, 0.7763, 0.8482], ["Y", 0.3501, 0.7689, 0.7031], ["Y", 0.5899, 0.4107, 0.3421], ["O", 0.7716, 0.382, 0.7687], ["O", 0.7646, 0.6151, 0.0308], ["O", 0.523, 0.8185, 0.3296], ["O", 0.425, 0.8777, 0.0288], ["O", 0.4741, 0.3605, 0.4825], ["O", 0.9805, 0.4408, 0.573], ["Zn", 0.6993, 0.3296, 0.6139], ["O", 0.0429, 0.2048, 0.3734], ["Y", 0.3433, 0.7156, 0.3631], ["O", 0.1988, 0.3501, 0.2109], ["Y", 0.1074, 0.7636, 0.8384], ["Y", 0.8533, 0.7944, 0.0029], ["O", 0.1438, 0.7093, 0.3583], ["O", 0.6086, 0.1878, 0.6218], ["O", 0.592, 0.5863, 0.8575], ["O", 0.9602, 0.6616, 0.904], ["Y", 0.3188, 0.7143, 0.0629], ["Y", 0.1083, 0.8483, 0.2089], ["O", 0.9725, 0.8795, 0.7606], ["O", 0.9186, 0.1544, 0.8325], ["O", 0.9537, 0.482, 0.3368], ["O", 0.1616, 0.8244, 0.0196], ["Y", 0.148, 0.4979, 0.6501], ["Zn", 0.7608, 0.3183, 0.1516], ["O", 0.9187, 0.7585, 0.5215], ["O", 0.3097, 0.8311, 0.5209], ["O", 0.4828, 0.3437, 0.1943], ["O", 0.1216, 0.0001, 0.5691], ["O", 0.5088, 0.589, 0.3575], ["O", 0.6743, 0.8374, 0.1011], ["O", 0.5957, 0.0897, 0.1487], ["Zn", 0.3513, 0.4951, 0.8551], ["Y", 0.5721, 0.7788, 0.9386], ["Zn", 0.1286, 0.1633, 0.5133], ["O", 0.3494, 0.0998, 0.1285], ["Y", 0.0993, 0.815, 0.5186], ["Y", 0.9845, 0.1217, 0.02], ["Y", 0.7993, 0.8291, 0.6657], ["O", 0.8524, 0.9879, 0.9994], ["O", 0.7602, 0.9512, 0.4901], ["O", 0.2426, 0.5083, 0.4808], ["O", 0.2965, 0.6547, 0.873], ["O", 0.7745, 0.6736, 0.3426], ["O", 0.3116, 0.4029, 0.7198], ["Y", 0.8515, 0.8504, 0.357], ["Zn", 0.2896, 0.9951, 0.5442], ["Y", 0.53, 0.0539, 0.7587], ["Zn", 0.0487, 0.3609, 0.1475], ["O", 0.0248, 0.9188, 0.3657], ["O", 0.3018, 0.8393, 0.2287], ["O", 0.6664, 0.3249, 0.0169], ["Zn", 0.6778, 0.1119, 0.306], ["O", 0.7655, 0.627, 0.6627], ["O", 0.693, 0.4928, 0.2016], ["O", 0.1361, 0.1017, 0.9203], ["O", 0.6351, 0.1288, 0.8998], ["O", 0.2825, 0.1256, 0.4212], ["Y", 0.4576, 0.181, 0.4951], ["Y", 0.1473, 0.5206, 0.3205], ["Y", 0.8715, 0.5814, 0.1926], ["Zn", 0.7883, 0.045, 0.8541], ["O", 0.3761, 0.1001, 0.6435], ["O", 0.2263, 0.9087, 0.788], ["O", 0.293, 0.5849, 0.2084], ["O", 0.5429, 0.0515, 0.3864], ["O", 0.7168, 0.9924, 0.7192], ["O", 0.8171, 0.0232, 0.2583], ["Y", 0.4618, 0.9566, 0.2023], ["Y", 0.4939, 0.2131, 0.0387], ["O", 0.0431, 0.5243, 0.1144], ["O", 0.1561, 0.6868, 0.6667], ["Y", 0.2191, 0.1653, 0.2502], ["Zn", 0.7273, 0.9993, 0.1095], ["Zn", 0.2962, 0.2276, 0.7501], ["Zn", 0.7111, 0.2686, 0.8668], ["Zn", 0.5959, 0.908, 0.4611], ["Zn", 0.3859, 0.4667, 0.5672], ["O", 0.5024, 0.6564, 0.0809], ["O", 0.7309, 0.4319, 0.4865]]}, "structure_after_r2scan": {"lattice_angstrom": [[11.53, 0.097, -0.131], [0.097, 11.545, -0.087], [-0.131, -0.087, 11.575]], "sites_fractional": [["Zn", 0.7499, 0.09, 0.5837], ["Y", 0.7975, 0.5742, 0.8358], ["Zn", 0.041, 0.5236, 0.956], ["O", 0.932, 0.7637, 0.1815], ["Y", 0.0751, 0.038, 0.7499], ["O", 0.13, 0.2245, 0.6749], ["Y", 0.8919, 0.3173, 0.4219], ["Zn", 0.5975, 0.6462, 0.7002], ["O", 0.3907, 0.1475, 0.8758], ["O", 0.046, 0.4466, 0.8161], ["O", 0.0836, 0.0483, 0.1737], ["Y", 0.6168, 0.6916, 0.23], ["O", 0.4805, 0.8741, 0.7968], ["O", 0.6063, 0.7925, 0.5829], ["O", 0.918, 0.28, 0.1038], ["O", 0.7363, 0.2695, 0.3081], ["Zn", 0.3489, 0.4328, 0.1525], ["Zn", 0.9716, 0.068, 0.3047], ["Y", 0.2941, 0.9982, 0.9491], ["Y", 0.8552, 0.5787, 0.4999], ["Y", 0.9512, 0.3066, 0.7234], ["Y", 0.5903, 0.4969, 0.0227], ["O", 0.4122, 0.4178, 0.9889], ["O", 0.8525, 0.2195, 0.5768], ["Zn", 0.5603, 0.6692, 0.4903], ["O", 0.4505, 0.6163, 0.6191], ["O", 0.7422, 0.7758, 0.8487], ["Y", 0.35, 0.769, 0.7035], ["Y", 0.5887, 0.4119, 0.3411], ["O", 0.7693, 0.3812, 0.7707], ["O", 0.7745, 0.6041, 0.024], ["O", 0.5216, 0.8224, 0.3311], ["O", 0.4245, 0.8762, 0.0339], ["O", 0.4776, 0.3633, 0.4819], ["O", 0.9766, 0.4382, 0.575], ["Zn", 0.6983, 0.3311, 0.6118], ["O", 0.0421, 0.2043, 0.374], ["Y", 0.344, 0.7197, 0.3618], ["O", 0.1987, 0.3502, 0.2096], ["Y", 0.1084, 0.7637, 0.8365], ["Y", 0.8565, 0.7899, 0.0035], ["O", 0.1472, 0.7093, 0.3587], ["O", 0.608, 0.1903, 0.6225], ["O", 0.5932, 0.5906, 0.8552], ["O", 0.9622, 0.6633, 0.8973], ["Y", 0.3194, 0.7147, 0.0635], ["Y", 0.1071, 0.8475, 0.2083], ["O", 0.9723, 0.8811, 0.7575], ["O", 0.9157, 0.1548, 0.8339], ["O", 0.9559, 0.4802, 0.3371], ["O", 0.1569, 0.8178, 0.02], ["Y", 0.1463, 0.4944, 0.6506], ["Zn", 0.7605, 0.3184, 0.1524], ["O", 0.9201, 0.7572, 0.5217], ["O", 0.3096, 0.8311, 0.5224], ["O", 0.4787, 0.3356, 0.1998], ["O", 0.123, 0.0009, 0.5703], ["O", 0.5091, 0.5921, 0.3593], ["O", 0.6812, 0.8296, 0.1024], ["O", 0.5939, 0.0848, 0.1471], ["Zn", 0.3531, 0.4958, 0.8555], ["Y", 0.5719, 0.7804, 0.9403], ["Zn", 0.1292, 0.1622, 0.5139], ["O", 0.3462, 0.1008, 0.1268], ["Y", 0.1002, 0.8146, 0.5191], ["Y", 0.9829, 0.1188, 0.0203], ["Y", 0.7994, 0.829, 0.6656], ["O", 0.8531, 0.9839, 0.0007], ["O", 0.7604, 0.9489, 0.4915], ["O", 0.2366, 0.4978, 0.4829], ["O", 0.3014, 0.6572, 0.8719], ["O", 0.775, 0.6738, 0.3421], ["O", 0.3133, 0.403, 0.7195], ["Y", 0.8521, 0.8501, 0.3566], ["Zn", 0.2907, 0.9962, 0.5433], ["Y", 0.5315, 0.0558, 0.7576], ["Zn", 0.0472, 0.3619, 0.1459], ["O", 0.0248, 0.9173, 0.3667], ["O", 0.3006, 0.8407, 0.228], ["O", 0.6633, 0.3219, 0.0184], ["Zn", 0.6765, 0.1145, 0.3038], ["O", 0.7636, 0.6291, 0.6585], ["O", 0.6894, 0.4958, 0.1999], ["O", 0.1346, 0.0948, 0.9239], ["O", 0.6366, 0.1283, 0.9002], ["O", 0.2821, 0.1244, 0.4198], ["Y", 0.457, 0.1841, 0.4949], ["Y", 0.1491, 0.5212, 0.3189], ["Y", 0.8701, 0.5799, 0.1938], ["Zn", 0.7883, 0.0424, 0.8555], ["O", 0.3772, 0.1038, 0.6423], ["O", 0.225, 0.907, 0.7868], ["O", 0.2947, 0.5857, 0.2082], ["O", 0.5441, 0.0563, 0.3855], ["O", 0.7165, 0.993, 0.7174], ["O", 0.8156, 0.0218, 0.2602], ["Y", 0.4576, 0.9612, 0.2053], ["Y", 0.4937, 0.2147, 0.0406], ["O", 0.0423, 0.5252, 0.1155], ["O", 0.1585, 0.6845, 0.6651], ["Y", 0.2167, 0.1659, 0.2491], ["Zn", 0.7276, 0.9937, 0.1101], ["Zn", 0.2965, 0.2293, 0.7485], ["Zn", 0.7141, 0.2674, 0.8694], ["Zn", 0.5962, 0.9114, 0.4617], ["Zn", 0.3854, 0.4675, 0.5668], ["O", 0.5052, 0.6568, 0.0793], ["O", 0.7308, 0.4331, 0.4862]]}, "run_times": ["r²SCAN and HSE06 on the channel's crystal in our DFT code (8 atoms): 52 s on 16 vCPUs (AMD EPYC).", "melt, quench and vibrations of the glass with PET-MAD, 6 runs (108 atoms): 1,004 to 2,085 s each on 4 vCPUs (AMD EPYC, Intel Xeon).", "r²SCAN relaxation of the glass in our DFT code, 6 runs (108 atoms): 96 to 757 s each on 16 vCPUs (AMD EPYC, Intel Xeon).", "levels of the glass in our DFT code, once with HSE06 and twice with dielectric-dependent PBE0, 6 runs (108 atoms): 250 to 491 s each on 16 vCPUs (AMD EPYC, Intel Xeon).", "melt and quench of the insulator on the channel with PET-MAD, 10 runs (261 atoms): 808 to 1,830 s each on 16 vCPUs (AMD EPYC, Intel Xeon).", "r²SCAN relaxation of the stack in our DFT code, 10 runs (261 atoms): 241 to 1,150 s each on 16 vCPUs (AMD EPYC, Intel Xeon)."]}